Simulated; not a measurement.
{"formula": "SnO2", "space_group": "P4_2/mnm", "property": "point defect", "of": {"defect": "Cl on O's site"}, "method": {"name": "r²SCAN supercell at one k-point, searched from several starting structures in PBEsol, relaxed in VASP, given its energies by single points in our DFT code, corrected for its size, and set against HSE06's band edges", "program": "VASP 6.6.1 for the supercells' structures, with our DFT code for their energies, our DFT code for the band edges and the permittivity, and pydefect 0.10.1 for the correction", "known_error": "Twenty donors' levels were 0.15 eV from measured ones on average, but the seven deeper than 0.1 eV were 0.4 off and the worst 1.4; formation energies were 0.5 eV off for Schottky and Frenkel pairs, nearly all in halides, and a like calculation of neutral oxygen vacancies was 0.8 eV off. All those tests but the oxygen vacancies' had VASP's energies for the supercells, and not our DFT code's. The cells weren't relaxed again in our DFT code, which would usually change the energies only slightly."}, "notes": ["Charges from +1 to −1 were calculated, in a supercell of 72 atoms whose images lie 9.5 Å apart. There, at one mean-value k-point, away from Γ, VASP relaxed eight defect structures with PBEsol, and then, with r²SCAN, the best at each charge that the defect held. A relaxation stops, often at its first step in the second functional, once it is predicted to gain under 4 meV more in the first or 8 meV in the second, and that gain is counted. One that runs out of steps may have up to 50 meV left. The size correction (after Kumagai and Oba) uses a static permittivity of 9.6 to 11.9 by axis.", "The remaining notes are on the crystal's structure and ground state.", "The gap of an oxide of Zn, Cd, In or tetravalent Sn in r²SCAN is often half the real one."], "caution": "Some of these results are doubtful; see the notes after them.", "structure": {"cell": {"a": 4.76, "c": 3.201}, "sites": [["Sn", "2a", 0, 0, 0], ["O", "4f", 0.3059, 0.3059, 0]], "relaxed_in": "r²SCAN", "starting_structure": "a calculated one from the Materials Project"}, "values": {"host_band_gap_eV": 2.84, "stable_charges": [1, 0], "further_charges_may_be_stable": true, "transition_levels": [{"charges": "+1/0", "above_valence_band_eV": 2.82, "below_conduction_band_eV": 0.03, "kind": "shallow donor"}], "formation_energy_with_fermi_level_at_valence_band_top_eV": {"+1": -0.1, "0": 2.72}, "formation_energy_with_fermi_level_in_mid_gap_eV": 1.33, "growth_for_these_energies": {"favours_the_defect": "most", "chemical_potentials_from_elements_at_0_K_eV": {"Cl": -1.71, "O": -2.8}, "in_equilibrium_with": ["solid SnCl₂ from the Materials Project"]}}, "measured": ["Measured on SnO2 (rutile, P42/mnm): defect level below the conduction band 0.12 eV (for Cl, donor)."], "ground_state": {"method": "r²SCAN", "program": "our DFT code", "energy_above_hull_meV_per_atom": 0, "magnetic_order": "none"}, "notes_on_the_results": {"notes": ["Aligned by the mean electrostatic potential, HSE06's valence-band top lies 0.90 eV below r²SCAN's, and its conduction-band bottom 0.15 eV above r²SCAN's, whose gap is 1.80 eV with the supercell's settings. These values leave out spin–orbit coupling, which hardly changes the ground state's gap. Unless it is said below, a deep level stays put while those edges move, so its depth changes by that edge's shift.", "The formation energies and levels are from single points in our DFT code with r²SCAN, at the same k-point, on the structures that VASP relaxed: the perfect cell's and the defect's at a charge of +1. The elements' energies are our DFT code's too, as the chemical potentials are. The structures, the spins, the orbitals that decide which states count and the band masses are VASP's. So are r²SCAN's own gap and band edges above.", "The level (+1/0) is shallow: no deeper state of its electron was found by a search that began in PBEsol, and a hydrogen-like model with a calculated band mass of 0.22 free-electron masses binds it by roughly 0.025 eV.", "At a charge of +1, it has 3 Sn at 2.33 to 2.38 Å and 1 O at 2.73 Å, where O had 3 Sn at 2.06 Å and 1 O at 2.61 Å.", "At a charge of −1 the extra electrons spread widely from each of the search's usual starting structures that settled in PBEsol, whose conduction band lies too low. So four distorted starting structures were relaxed again at a k-point where that band lies 1.65 eV higher. None gave a settled structure with those electrons localised in the gap. A DX centre isn't ruled out.", "Cl₂ and O₂ are taken as no richer than at 1000 K and 1 bar, and all else is at 0 K. With the Fermi level less than 0.10 eV above the valence-band top its energy is below zero, so it would form until it had pushed the Fermi level back.", "Only the nearest neighbours are listed, so longer bonds may be left out. HSE06 often makes so wide a gap too narrow, by a few tenths of an eV or, in the widest, by over 2 eV, so levels may lie further from one edge or both than is given, and one just inside the true gap may be missed. The edges' error also passes into the formation energies of charged states, and of those with a shallow or localised carrier.", "The remaining notes are on the crystal's structure and ground state.", "The crystal's relaxation began in space group Pnnm with 6 atoms in the primitive cell, and ended within 0.03 Å of the higher symmetry of space group P4_2/mnm."]}, "run_times": {"this_property": ["Our DFT code, r²SCAN single point, 3 runs: from 5 s (6 atoms, 175 k-points) to 21 s (72 atoms, 1 k-point, charged cell) on 4 vCPUs, summing to 40 s.", "Our DFT code, HSE06 single point (6 atoms, 175 k-points): 10 s on 16 vCPUs (AMD EPYC).", "Our DFT code, r²SCAN single point with band energies (6 atoms, 250 k-points, bands at 4 k-points): 5 s on 4 vCPUs (AMD EPYC).", "Our DFT code, r²SCAN DFPT Γ-point phonons, permittivity and Born charges with their ground state (6 atoms, 192 k-points, further k-points of its own for the field's response): 42 s on 4 vCPUs (AMD EPYC).", "pydefect, finite-size charge corrections, 7 runs: 2 to 3 s each on 4 vCPUs, summing to 15 s.", "Its runs, timed or not, include those on the perfect crystal, and any on an element, but not those behind its hull of competing phases."]}}